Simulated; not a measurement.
{"formula": "Mg2Zn3Ge", "space_group": "R-3m", "property": "electric field gradients and quadrupole couplings", "method": {"name": "r²SCAN", "program": "dft", "known_error": "In our tests on 74 crystals, 83 quadrupole couplings of various elements lay typically 10% from the measured ones, and within 25% four times in five, though small ones can be far off."}, "notes": ["The gradients are for atoms at rest. Vzz is the tensor's principal value of largest size. A coupling is the size of eQVzz/h, for the isotope's tabulated quadrupole moment Q (Stone, IAEA, INDC(NDS)-0833, 2021)."], "caution": "Some of these results are doubtful; see the notes after them.", "structure": {"cell": {"a": 5.033, "c": 14.06}, "sites": [["Mg", "6c", 0, 0, 0.3859], ["Zn", "9d", 0.5, 0, 0.5], ["Ge", "3a", 0, 0, 0]], "relaxed_in": "r²SCAN", "starting_structure": "a calculated one from the Alexandria database"}, "values": {"sites": {"Mg": {"Vzz_1e21_V_per_m2": 0.28, "asymmetry": 0.0, "isotope": "25Mg", "quadrupole_coupling_size_MHz": 1.34, "highest_NQR_line_MHz": 0.401}, "Zn": {"Vzz_1e21_V_per_m2": 4.38, "asymmetry": 0.29, "Vzz_axis": "at 85° to its shortest bond (to Zn)", "isotope": "67Zn", "quadrupole_coupling_size_MHz": 12.9, "highest_NQR_line_MHz": 3.82}, "Ge": {"Vzz_1e21_V_per_m2": 8.03, "asymmetry": 0.0, "isotope": "73Ge", "quadrupole_coupling_size_MHz": 38.0, "highest_NQR_line_MHz": 6.34}}}, "ground_state": {"method": "r²SCAN", "program": "dft", "energy_above_hull_meV_per_atom": 128, "magnetic_order": "none"}, "notes_on_the_results": {"notes": ["At Mg and Ge, a coarser mesh of k-points may change the gradient by up to a quarter, or by 0.04 × 10²¹ V/m² where it is small."]}, "run_times": {"this_property": ["r²SCAN single point with electric field gradients (6 atoms, 3,584 k-points): 7 s on 16 vCPUs (AMD EPYC).", "r²SCAN single point with electric field gradients (6 atoms, 2,000 k-points): 15 s on 4 vCPUs (AMD EPYC).", "Together these used 2.9 vCPU-minutes."]}}